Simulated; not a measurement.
{"formula": "Ga2GeS", "space_group": "I-42d", "property": "large polarons", "method": {"name": "r²SCAN, by Fröhlich's model and Feynman's solution of it, from the band masses, the Born charges and the vibrations at Γ", "program": "dft", "known_error": "In our tests on six simple semiconductors and halides, the electrons' coupling lay within 20% of the value that follows from measurements in five (listed by Devreese, arXiv:cond-mat/0004497) and was half of it in CuCl (whose measured phonon we took from memory), and holes, edges of d or f bands and compounds of Pb, Bi or Po weren't tested."}, "notes": ["Masses are in electron masses, at the polar phonons' energy from each band edge, and α is the Fröhlich coupling. The model leaves out short-range forces, which can trap a carrier whatever its α.", "Here k is in the reciprocal vectors of the cell that is given.", "The remaining notes are on the crystal's structure and ground state.", "The gap in r²SCAN is typically 20 to 30% too narrow, by our tests."], "caution": "Some of these results are doubtful; see the notes after them.", "structure": {"cell": {"a": 5.582, "c": 11.331}, "sites": [["Ga", "8d", 0.2438, 0.25, 0.125], ["Ge", "4a", 0, 0, 0], ["S", "4b", 0, 0, 0.5]], "relaxed_in": "r²SCAN", "starting_structure": "a calculated one from the Alexandria database"}, "values": {"electron_frohlich_coupling": 0.141, "electron_polaron_binding_meV": 5.1, "electron_polaron_mass_m_e": 0.092, "hole_frohlich_coupling": 0.468, "hole_polaron_binding_meV": 17, "hole_polaron_mass_m_e": 0.73, "mean_longitudinal_polar_phonon_meV": 36}, "ground_state": {"method": "r²SCAN", "program": "dft", "energy_above_hull_meV_per_atom": 11, "magnetic_order": "none"}, "notes_on_the_results": {"notes": ["ε∞ is 11.11 and ε₀ is 15.3, and 1/ε∞ − 1/ε₀, as a mean over directions, is 0.0246. The longitudinal polar modes that screen most lie between 31 and 39 meV.", "Electrons, at Γ: the conductivity mass is 0.090, and α uses ⟨√m⟩² = 0.087. Summed over the polar modes, α is 0.14, and with a mean phonon of 36 meV the length √(ħ/2mω) is 34.8 Å. The polaron is bound by 5.1 meV, and its mass is 0.092.", "Holes, at Γ: the conductivity mass is 0.67, and α uses ⟨√m⟩² = 0.96. Summed over the polar modes, α is 0.47, and with a mean phonon of 36 meV the length √(ħ/2mω) is 10.5 Å. The polaron is bound by 17.1 meV, and its mass is 0.73. By direction and band, the masses run from about 0.084 to 3.9 or more, so one mass stands for them only roughly. The band is no ellipsoid, and by a rough estimate its warping could change the polaron's mass by a tenth to a fifth. Another valley at a point near k = (0.28, 0.28, 0), 0.06 eV further from the gap, is left out.", "Each band within 0.12 eV of an edge is calculated out to 0.4 Å⁻¹ from it, and interpolated smoothly between the calculated directions. The conductivity mass is from the carriers' mean squared speed in those bands, by Boltzmann's weights. Their kT is set to two fifths of the phonons' energy, so that a parabolic band's current would be carried at that energy.", "For the coupling and the range of masses, a band is taken as a parabola in each direction, which understates α and the polaron's mass where it flattens further out. Where it doesn't reach the phonons' energy, the parabola is fitted where it comes nearest to that, and is rough. In the coupling, a split-off band counts by its Boltzmann factor at 300 K, or is left out if it's over 0.04 eV away and flat in some direction. A polaron's mass is the conductivity mass times the factor that Feynman's whole solution gives for the ellipsoid that best fits its band.", "With so narrow a calculated gap, ε∞ and a light band's mass can be far off, and the polarons' values with them."]}, "run_times": {"this_property": ["r²SCAN DFPT Γ-point phonons, permittivity and Born charges with their ground state (8 atoms, 147 k-points, 980-point k-mesh for the density and further k-points of its own for the field's response): 72 s on 16 vCPUs (AMD EPYC).", "r²SCAN single point with band energies, 5 runs (8 atoms, 75 k-points): from 5 s (bands at 9 k-points) to 48 s (bands at 169 k-points) on 4 vCPUs, summing to 82 s.", "Together these used 25 vCPU-minutes."]}}